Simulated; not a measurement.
{"formula": "NaCeS2", "space_group": "R-3m", "property": "magnetic ordering temperature, exchange couplings and magnons", "method": {"name": "r²SCAN fit to collinear orders' energies, with a classical Monte Carlo", "program": "The DFT code and UppASD 6.0.2", "known_error": "Our tests had too few crystals with such spins to give its error."}, "notes": ["These values belong to the calculated collinear order, which may well not be the real one, and another order would have others.", "The couplings are from the energies of collinear orders, with the relaxed crystal held. 16 runs were made, in cells of up to 16 atoms. The k-meshes have 48 to 98 points.", "The Curie–Weiss temperature is much rougher than an ordering temperature, and can have the wrong sign where couplings compete.", "With the same couplings, quantum spins S would have mean-field and Curie–Weiss temperatures (S + 1)/S times as large as these classical ones.", "The remaining notes are on the crystal's structure and ground state.", "r²SCAN leaves the 4f electron of trivalent Ce at the Fermi level, which can make an insulator a metal. A partly filled 4f shell has several states in r²SCAN, and a calculation can end in one that is up to 0.1 eV per atom above the lowest.", "r²SCAN can choose the wrong magnetic order, or give one to a crystal that really has none."], "caution": "Some of these results are doubtful; see the notes after them.", "structure": {"cell": {"a": 4.17, "c": 19.843}, "sites": [["Na", "3a", 0, 0, 0], ["Ce", "3b", 0, 0, 0.5], ["S", "6c", 0, 0, 0.245]], "relaxed_in": "r²SCAN", "starting_structure": "a calculated one from the Materials Project"}, "values": {"curie_temperature_K": null}, "ground_state": {"method": "r²SCAN", "program": "dft", "energy_above_hull_meV_per_atom": 0, "magnetic_order": "ferromagnetic", "kind_of_order_is_decided_in_this_method": false}, "notes_on_the_results": {"notes": ["Because of the f moments of Ce, none of the figures below is given as a value.", "They are fitted to E = −Σ J e·e over pairs of unit vectors, so a positive J favours parallel spins. There are 5 couplings, out to 8.3 Å, which take in those of longer bonds. The fit misses the energies by 0.00 meV per spin, where those energies span 0.40 meV per spin. The spins are Ce 1.0 μB, by the orders' net moments. Spin–orbit coupling is left out, and the functional describes the f moments of Ce badly, so what follows may be far from the truth.", "The chief couplings in meV, each with the first atom's number of such neighbours: Ce–Ce +0.04 (6 at 4.17 Å), +0.01 (6 at 7.04 Å), +0.05 (6 at 7.22 Å), 0.00 (6 at 8.18 Å), −0.01 (6 at 8.34 Å).", "All of one atom's couplings add up to: Ce +0.50 meV.", "In the model this order is stable against every small turn, so no spiral, canting or other order lies lower.", "In a classical Monte Carlo (UppASD) it orders at 1.5 K, against 1.9 K in mean field. The Curie–Weiss temperature is +1.9 K for these classical spins.", "Magnons, by UppASD's linear spin-wave theory without anisotropy: their band is 1.6 meV wide, and the stiffness D of ħω = Dq² is 4.0 meV Å², the geometric mean of three principal values that run from 1.2 to 7.6. That is an exchange stiffness A of 0.02 pJ/m.", "The remaining notes are on the crystal's structure and ground state.", "Learned potentials relaxed some other structures of this formula and put them higher, and DFT didn't calculate them, so one may still be lower.", "The magnetic order is undecided, since the lowest states are too close to rank with confidence.", "The gap depends on the order: in r²SCAN and on the same k-points, another state, with opposed spins and no net moment, has a gap that is 0.06 eV wider.", "Beside the open 4f shell of trivalent Ce, the gap in r²SCAN usually opens at the 4f levels, and one of this size was typically a third of HSE06's in our tests."]}, "run_times": {"this_property": ["r²SCAN single point, 6 runs (8 atoms, spin-polarised): from 21 s (98 k-points) to 2.4 min (96 k-points) on 4 vCPUs (Intel Xeon), summing to 6.7 min.", "r²SCAN single point, 10 runs (16 atoms, 48 k-points, spin-polarised): 24 to 58 s each on 16 vCPUs (Intel Xeon), summing to 6.6 min.", "UppASD, classical Heisenberg Monte Carlo temperature scan with the model's ground state and spin waves (1 spin and 15 couplings per cell, supercells of some thousands of spins): 27 s on 16 vCPUs (AMD EPYC).", "Together these used 2.3 vCPU-hours."]}}